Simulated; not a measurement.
{"formula": "SrCaNi(PO4)2", "space_group": "P-1", "property": "surface energy and band edges", "of": {"face": "(0 1 -1)", "termination": "2 O, with O at 0.60 Å beneath it as cut"}, "method": {"name": "r²SCAN+U (U = 2.4 eV on Ni) on a slab, with HSE06 for the band edges that are marked so", "program": "dft", "known_error": "Magnets with a gap are untested, and on ten faces of other crystals ionisation energies were on average 0.8 eV too low in r²SCAN and 0.4 eV off in HSE06, and up to 1.7 and 1.1 too low. No slab in those tests had a U."}, "notes": ["The slab was started in the crystal's magnetic order, and no other was tried at the face.", "The band edges are the crystal's own, and leave out the face's states in the gap.", "The moments are sizes, for each element's outermost atoms, however deep those lie. Each is within a sphere whose radius is about 0.4 of its atom's shortest bond, so a change in that bond at the face changes the value by that alone.", "The cut breaks 3.9 Ca–O (2.30 Å), 3.9 Ni–O (2.11 Å) and 3.9 Sr–O (2.79 Å) bonds per nm², for the two new faces together.", "With a U, the d or f electrons at a face may have several states, and no other was sought.", "The slab is bare and stoichiometric. A learned potential (PET-OMat) chose its cut and starting positions, from which r²SCAN+U relaxed it, with its middle held. A reconstruction may have been missed.", "The remaining notes are on the crystal's structure and ground state.", "In our tests on oxides of divalent Mn or Ni, the gap in r²SCAN with a U was mostly too narrow, by up to 1.8 eV.", "r²SCAN+U can choose the wrong magnetic order, or give one to a crystal that really has none."], "structure": {"cell": {"a": 5.627, "b": 6.855, "c": 9.312, "alpha": 109.12, "beta": 101.34, "gamma": 98.41}, "sites": [["Sr", "2i", 0.23, 0.1931, 0.4343], ["Ca", "2i", 0.5139, 0.4238, 0.164], ["Ni", "2i", 0.1425, 0.852, 0.0585], ["P", "2i", 0.1134, 0.5827, 0.2746], ["P", "2i", 0.3434, 0.0339, 0.7998], ["O", "2i", 0.0838, 0.4095, 0.1109], ["O", "2i", 0.1094, 0.4578, 0.6596], ["O", "2i", 0.1335, 0.9666, 0.8737], ["O", "2i", 0.1452, 0.7997, 0.2578], ["O", "2i", 0.2353, 0.0048, 0.6301], ["O", "2i", 0.3541, 0.5664, 0.3797], ["O", "2i", 0.4557, 0.0999, 0.1906], ["O", "2i", 0.4887, 0.2646, 0.905]], "relaxed_in": "r²SCAN+U (U = 2.4 eV on Ni)", "starting_structure": "a calculated one from the Materials Project", "slab": {"atoms": 156, "thickness_A": 18.9, "surface_cell": {"a": 9.57, "b": 11.25, "gamma": 73.0}}}, "values": {"surface_energy_J_per_m2": 0.49, "ionisation_energy_eV": 6.67, "electron_affinity_eV": 2.96, "ionisation_energy_hse06_eV": 7.42, "electron_affinity_hse06_eV": 2.45, "gap_at_face_eV": 3.61, "empty_surface_states_below_conduction_bottom_eV": 0.1, "tensile_surface_stress_averaged_over_directions_N_per_m": 1.2, "outer_atoms_move_out_from_slab_middle_A": {"O": -0.09}, "moment_within_spheres_of_topmost_atoms_μB": {"Ni": 1.68}, "their_moment_within_spheres_in_the_crystal_μB": {"Ni": 1.71}}, "ground_state": {"method": "r²SCAN+U", "program": "dft", "energy_above_hull_meV_per_atom": 22, "magnetic_order": "antiferromagnetic"}, "run_times": {"this_property": ["The learned potential PET-OMat, first guess at the structure, which DFT may not use (52 atoms): 14 s on 4 vCPUs (AMD EPYC).", "The learned potential PET-OMat, screening and relaxations of candidate slabs, 6 runs: from 7 s (at most 96 atoms) to 18 min (at most 200 atoms, 12 faces) on 16 vCPUs (AMD EPYC), summing to 25 min.", "r²SCAN+U relaxation in a fixed cell, 6 runs (4 k-points, spin-polarised, cell with vacuum): from 70 s (104 atoms, 5 steps) to 9.6 min (156 atoms, 8 steps) on 16 vCPUs, summing to 29 min.", "r²SCAN+U single point, 11 runs (spin-polarised): from 30 s (52 atoms, 24 k-points) to 5.4 min (156 atoms, 6 k-points, cell with vacuum) on 16 vCPUs (Intel Xeon), summing to 26 min.", "r²SCAN+U single point with band energies, 5 runs (spin-polarised): from 25 s (52 atoms, 12 k-points, bands at 1 k-point) to 9.4 min (156 atoms, 6 k-points, bands at 14 k-points, cell with vacuum) on 16 vCPUs, summing to 27 min.", "HSE06 single point with band energies (52 atoms, 12 k-points, bands at 2 k-points, spin-polarised): 2.6 min on 32 vCPUs (Intel Xeon).", "HSE06 single point, 2 runs (104 atoms, 4 k-points, spin-polarised, cell with vacuum): 12 to 17 min each on 16 vCPUs (Intel Xeon).", "Together these used 38 vCPU-hours.", "These runs were for 3 cuts of its faces together."]}}